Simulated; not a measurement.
{"formula": "Sr2TaN3", "space_group": "C2/c", "property": "Seebeck coefficient against doping and temperature", "of": {"carriers": "electrons"}, "method": {"name": "Boltzmann equation at a constant relaxation time, on HSE06's bands with spin–orbit coupling, as our own script fitted them to its levels and r²SCAN's", "program": "The DFT code and BoltzTraP2 26.3.1", "known_error": "In our only tests with gaps over 1 eV in r²SCAN, on three oxides and TiCoSb, whose gaps reach 2.2 eV, it fell short of all 14 measured coefficients, typically by a third. Our checks add no k-points between the lines that a note describes, so a value can occasionally be off by several times what they show, above all where many bands cross near an edge, as in a supercell."}, "notes": ["Each mass is that of one parabolic band with as many electrons and the same conductivity or Seebeck coefficient.", "The values without an axis are for grains of all orientations side by side. In so low a symmetry the axes are the conductivity's principal ones, which are found anew at each doping and temperature.", "While one sign of carrier conducts, the coefficient depends on how the relaxation time changes with energy, and not on its length. The second set of values has scattering in proportion to the density of states, which in doped crystals missed measurements by more, nearly always falling short, and sometimes had the wrong sign.", "Doping only moves the Fermi level in the static crystal's bands, which is crude at 10²¹ per cm³. Phonon drag and polarons are left out, and whether the crystal can be so doped or so heated isn't calculated.", "The remaining notes are on the crystal's structure and ground state.", "The gap in r²SCAN is typically 20 to 30% too narrow, by our tests."], "caution": "Some of these results are doubtful; see the notes after them.", "structure": {"cell": {"a": 6.014, "b": 11.276, "c": 12.593, "beta": 92.23}, "sites": [["Sr", "8f", 0.2309, 0.116, 0.4234], ["Sr", "8f", 0.2445, 0.2013, 0.8594], ["Ta", "8f", 0.2347, 0.4982, 0.3364], ["N", "4e", 0, 0.5822, 0.25], ["N", "4e", 0, 0.9999, 0.25], ["N", "8f", 0.1714, 0.3373, 0.3745], ["N", "8f", 0.2117, 0.0934, 0.0411]], "relaxed_in": "r²SCAN", "starting_structure": "a measured one from the Crystallography Open Database"}, "values": {"net_doping_per_cm3": [1e+18, 1e+19, 1e+20, 1e+21], "seebeck_coefficient_microvolt_per_K": {"300 K": [-641, -444, -252, -85], "600 K": [-727, -528, -332, -145], "900 K": [-771, -573, -375, -183]}, "seebeck_coefficient_with_scattering_by_density_of_states_microvolt_per_K": {"300 K": [-564, -366, -178, -70], "600 K": [-680, -482, -288, -122], "900 K": [-737, -538, -342, -158]}, "seebeck_coefficient_by_axis_microvolt_per_K": {"best conducting": {"300 K": [-654, -456, -264, -95], "600 K": [-738, -539, -342, -154], "900 K": [-778, -579, -381, -186]}, "second": {"300 K": [-622, -424, -237, -56], "600 K": [-711, -513, -316, -132], "900 K": [-757, -558, -361, -170]}, "third": {"300 K": [-627, -430, -234, -77], "600 K": [-703, -505, -307, -121], "900 K": [-759, -561, -364, -180]}}, "conductivity_over_relaxation_time_1e18_per_ohm_m_s": {"300 K": [0.019, 0.19, 1.8, 13], "600 K": [0.013, 0.13, 1.3, 11], "900 K": [0.011, 0.11, 1.1, 10]}, "conductivity_over_relaxation_time_by_axis_1e18_per_ohm_m_s": {"best conducting": {"300 K": [0.033, 0.33, 3.2, 25], "600 K": [0.026, 0.26, 2.5, 23], "900 K": [0.023, 0.23, 2.2, 21]}, "second": {"300 K": [0.012, 0.12, 1.1, 6.8], "600 K": [0.0074, 0.074, 0.71, 5.7], "900 K": [0.0057, 0.057, 0.56, 4.9]}, "third": {"300 K": [0.012, 0.12, 1.1, 6.7], "600 K": [0.0071, 0.07, 0.68, 5.1], "900 K": [0.0054, 0.054, 0.53, 4.5]}}, "fermi_level_above_the_conduction_band_bottom_eV": {"300 K": [-0.13, -0.07, 0.0, 0.08], "600 K": [-0.32, -0.2, -0.08, 0.06], "900 K": [-0.53, -0.35, -0.17, 0.03]}, "conductivity_mass_in_electron_masses": {"300 K": [1.5, 1.5, 1.6, 2.2], "600 K": [2.1, 2.1, 2.1, 2.5], "900 K": [2.5, 2.5, 2.5, 2.8]}, "seebeck_mass_in_electron_masses": {"300 K": [3.1, 3.2, 3.2, 3.0], "600 K": [3.0, 3.0, 3.0, 2.9], "900 K": [2.9, 2.9, 2.9, 2.8]}, "highest_power_factor_over_relaxation_time_1e10_W_per_m_K2_s": {"300 K": 14, "600 K": 24, "900 K": 34}, "doping_at_that_power_factor_per_cm3": {"300 K": 3e+20, "600 K": 7e+20, "900 K": 1e+21}, "seebeck_coefficient_at_that_power_factor_microvolt_per_K": {"300 K": -168, "600 K": -174, "900 K": -183}, "gap_of_these_bands_eV": 3.51}, "ground_state": {"method": "r²SCAN", "program": "dft", "energy_above_hull_meV_per_atom": 0, "magnetic_order": "none"}, "notes_on_the_results": {"notes": ["The bands are r²SCAN's, corrected by a fit to HSE06's own levels at 36 k-points. Near the edges the fit misses a point that is left out of it by about 6 meV, on average.", "The bands have a gap of 3.51 eV, against a gap of 2.89 eV in r²SCAN with spin–orbit coupling.", "The sums count the calculated bands' states within 1.2 eV of the band edges, with BoltzTraP2's limit on the Fermi function's argument (fd._FD_XMAX) set to 60. For the second set, our script finds the mean squared velocity at each energy in bins of 0.005 meV, on up to eight randomly shifted k-meshes.", "BoltzTraP2 interpolated the bands from 370 k-points that symmetry leaves distinct, and misses further points near the edges by about 3 meV. The crystal's lattice planes lie up to 12.6 Å apart, so each k-point near a band edge was put on a line of 12 across the zone, at right angles to those planes. As a check, the sums were repeated with lines of half as many, and with a Fourier series that is smoother from one line to the next, each time with other random shifts. That changes the given tables of Seebeck coefficients and conductivities by 5% or less, with a coefficient's size taken as at least 86 μV/K and at most 500.", "The highest power factor is sought among the dopings of 10¹⁷ to 10²¹ per cm³ that give the coefficient the carriers' own sign, and leave the Fermi level within 0.5 eV of the gap. At 900 K it is still rising at one of those limits.", "The remaining notes are on the crystal's structure and ground state.", "An estimate puts this formula's other structure higher. It rests on a stored DFT result in the DFT code's r²SCAN+rVV10, shifted by a fit to the scale of the DFT code's r²SCAN. Only the shift depends on a structure that a learned potential relaxed."]}, "run_times": {"this_property": ["r²SCAN+SOC single point with band energies, 6 runs (24 atoms, 24 k-points): from 18 s (bands at 6 k-points) to 86 s (bands at 64 k-points) on 16 vCPUs (AMD EPYC), summing to 4.7 min.", "Gaussian-process model of a hybrid's correction to the bands, 3 runs: 2 s each on 4 vCPUs (AMD EPYC), summing to 6 s.", "HSE06+SOC single point with band energies, 4 runs (24 atoms, 12 k-points, light settings): from 71 s (bands at 6 k-points) to 1.8 min (bands at 9 k-points) on 32 vCPUs (AMD EPYC), summing to 6.0 min.", "r²SCAN+SOC single point with band energies, 3 runs (24 atoms, 24 k-points): from 1.8 min (bands at 74 k-points) to 3.1 min (bands at 73 k-points) on 16 vCPUs (Intel Xeon), summing to 7.6 min.", "BoltzTraP2, band interpolation and Boltzmann transport, 3 runs (24 atoms, 20 bands): from 18 s (370 irreducible k-points) to 20 s (214 irreducible k-points) on 4 vCPUs (AMD EPYC), summing to 58 s.", "Together these used 6.5 vCPU-hours."]}}